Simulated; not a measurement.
{"formula": "PtGeTe", "space_group": "Pca2_1", "property": "effective masses", "method": {"name": "r²SCAN without spin–orbit coupling or phonons, as the bare bands' conductivity masses, averaged over each edge's carriers at 300 K", "program": "The DFT code and BoltzTraP2 26.3.1", "known_error": "In our tests against HSE06 with spin–orbit coupling, r²SCAN's mean masses were 8% off for the electrons of 12 semiconductors and 13% off for the holes of nine, which were mostly too light."}, "notes": ["A carrier's mass is the harmonic mean over directions.", "The distance to the next band is the least at one k-point, among the states within 0.1 eV of the edge.", "Spin–orbit coupling on its heavy atoms can change the masses markedly.", "Coordinates of k are in the reciprocal axes of the conventional cell."], "caution": "The crystal's structure or ground state is in some doubt; see the notes after the results.", "values": {"electron_mass_mₑ": 0.5, "electron_masses_by_direction_mₑ": {"along a": 0.38, "along c": 0.5, "along b": 0.76}, "electron_density_of_states_mass_mₑ": 0.78, "effective_density_of_conduction_states_at_300_K_per_cm3": 1.7e+19, "conduction_bottom_at": "near k = (0, 0.11, 0)", "distance_to_the_next_conduction_band_eV": 0.17, "hole_mass_mₑ": 0.23, "hole_masses_by_direction_mₑ": {"along b": 0.18, "along a": 0.2, "along c": 0.46}, "hole_density_of_states_mass_mₑ": 0.7, "effective_density_of_valence_states_at_300_K_per_cm3": 1.5e+19, "valence_top_at": "near k = (0.35, 0.34, 0)", "distance_to_the_next_valence_band_eV": 0.42}, "structure": {"cell": {"a": 6.292, "b": 6.343, "c": 6.278}, "sites": [["Pt", "4a", 0.0151, 0.2299, 0], ["Ge", "4a", 0.1254, 0.1173, 0.3688], ["Te", "4a", 0.1194, 0.6372, 0.1133]], "relaxed_in": "r²SCAN", "starting_structure": "a calculated one from the Alexandria database"}, "ground_state": {"method": "r²SCAN", "program": "dft", "energy_above_hull_meV_per_atom": 14, "magnetic_order": "none"}, "notes_on_the_results": {"notes": ["The remaining notes are on the crystal's structure and ground state.", "The crystal lies 14 meV per atom above another structure of this formula, one built by analogy with a form of PtSiTe, in space group Pbca.", "Without spin–orbit coupling, a narrow gap in r²SCAN of a compound of Sb, Te, Hg or Tl can be too wide as well as too narrow."]}, "run_times": {"this_property": ["r²SCAN single point with band energies, 2 runs (12 atoms, 96 k-points): 22 s (bands at 1 k-point) and 24 s (bands at 45 k-points) on 4 vCPUs (AMD EPYC).", "r²SCAN single point with band energies, 5 runs (12 atoms, 96 k-points): from 20 s (bands at 266 k-points) to 33 s (bands at 262 k-points) on 16 vCPUs (AMD EPYC), summing to 2.3 min.", "BoltzTraP2, band interpolation and Boltzmann transport (12 atoms, 6 bands, 792 irreducible k-points): 18 s on 4 vCPUs (Intel Xeon).", "Together these used 41 vCPU-minutes."]}}